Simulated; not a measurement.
{"formula": "Am", "space_group": "P6_3/mmc", "property": "plasma frequency and Fermi velocity", "method": {"name": "r²SCAN", "program": "The DFT code and BoltzTraP2 26.3.1", "known_error": "In our tests on 28 metals, its plasma frequencies missed the measured ones by 13% in the median and were mostly too high, most of all in the magnets Fe and FeSn, at 1.7 and 2.6 times the measured."}, "notes": ["BoltzTraP2 interpolated the bands from 202 irreducible k-points. The sums over the Fermi surface are at 300 K, without spin–orbit coupling. The plasma frequency is Drude's, unscreened. All electrons are taken to have one mean free path λ, which isn't calculated. Correlations that make electrons heavier are left out.", "In reality an actinide's 5f bands are much changed by spin–orbit coupling and by correlation, which are left out, so these figures are only a rough guide wherever those bands reach the Fermi level.", "These are the figures of the magnetic order that is given, and can change much with that order.", "The remaining notes are on the crystal's structure and ground state.", "A partly filled 5f shell has several states in r²SCAN, and a calculation can end in one that is up to 0.1 eV per atom above the lowest, with another gap and another ranking of the magnetic orders. In our tests, r²SCAN's volumes for metals with moments on americium ran from 4 to 15% too large. In our tests against measurement, r²SCAN bound trivalent americium too weakly, by about 0.8 eV for each Am atom, and tetravalent by 0.4. So it can make americium divalent where it really isn't.", "The ground state's moments on americium are the spins alone, without the orbital moments that spin–orbit coupling brings. In trivalent americium, the usual kind, the orbital moment cancels the spin, so americium may really have no moment.", "DFT can miss strong correlation in the 5f bands of americium, so the real states at the Fermi level may be quite different.", "r²SCAN can give a metal moments that are too large, or that the real one lacks, and can choose the wrong order."], "caution": "The crystal's structure or ground state is in some doubt; see the notes after the results.", "values": {"plasma_frequency_eV": 2.41, "rms_fermi_velocity_1e5_m_per_s": 2.74, "resistivity_times_mean_free_path_1e-16_ohm_m2": 24.6, "lowest_plasma_frequency_eV": 2.29, "highest_plasma_frequency_eV": 2.64, "resistivity_times_mean_free_path_along_best_axis_1e-16_ohm_m2": 23.4, "resistivity_times_mean_free_path_along_worst_axis_1e-16_ohm_m2": 25.2}, "structure": {"cell": {"a": 3.639, "c": 11.775}, "sites": [["Am", "2a", 0, 0, 0], ["Am", "2c", "1/3", "2/3", 0.25]], "relaxed_in": "r²SCAN", "starting_structure": "a measured one from the Crystallography Open Database"}, "ground_state": {"method": "r²SCAN", "program": "dft", "energy_above_hull_meV_per_atom": 0, "magnetic_order": "antiferromagnetic"}, "notes_on_the_results": {"notes": ["The plasma frequency is 2.29 eV in the ab plane and 2.64 along c, with a root mean square of 2.41. On their own k-mesh, these sums have 0.99 states per eV and atom at the Fermi level.", "The resistivity times λ is 25.2 × 10⁻¹⁶ Ω m² in the ab plane and 23.4 along c, with a harmonic mean of 24.6.", "The remaining notes are on the crystal's structure and ground state.", "Its volume ends 15% larger than in the measured structure from which it began, which is beyond the usual error.", "A non-collinear magnetic order, of which none was calculated, is likely to be lower.", "In its magnetic order, a distortion shifts atoms by up to 0.03 Å, which is averaged out in the structure that is given.", "Spin–orbit coupling takes the ground state's density of states at the Fermi level from 1.02 to 1.58 per eV per atom. So large a change may come from a sharp peak, and is then unreliable."]}, "run_times": {"this_property": ["r²SCAN single point with band energies, 3 runs (4 atoms, 1,944 k-points, spin-polarised): from 61 s (bands at 77 k-points) to 1.9 min (bands at 202 k-points) on 16 vCPUs (AMD EPYC), summing to 4.3 min.", "BoltzTraP2, band interpolation and Boltzmann transport, 2 runs (4 atoms): 8 s (18 bands, 202 irreducible k-points) and 9 s (16 bands, 77 irreducible k-points) on 4 vCPUs (AMD EPYC).", "Together these used 70 vCPU-minutes."]}}